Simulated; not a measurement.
{"formula": "Cs2TcOF5", "space_group": "I4mm", "property": "band gap", "method": {"name": "HSE06, without phonons or spin–orbit coupling", "program": "dft", "known_error": "In our one test on a magnet of a 4d or 5d metal HSE06's gap was about 2 eV wider than the measured one, and in 44 magnetic insulators of 3d metals it missed by 0.7 eV on average."}, "notes": ["The least direct gap is taken within one spin.", "Coordinates of k are in the reciprocal axes of the conventional cell.", "The remaining notes are on the crystal's structure and ground state.", "r²SCAN can choose the wrong magnetic order, or give one to a crystal that really has none."], "caution": "The crystal's structure or ground state is in some doubt; see the notes after the results.", "structure": {"cell": {"a": 6.387, "c": 9.234}, "sites": [["Cs", "4b", 0, 0.5, 0], ["Tc", "2a", 0, 0, 0.2418], ["O", "2a", 0, 0, 0.0542], ["F", "2a", 0, 0, 0.4598], ["F", "8c", 0.2139, 0.2139, 0.2574]], "relaxed_in": "r²SCAN", "starting_structure": "a calculated one from the Alexandria database"}, "values": {"band_gap_eV": 2.04, "gap_type": "indirect", "valence_top_at": "Γ", "conduction_bottom_at": "zone-boundary point k = (0.5, 0.5, 0)", "least_direct_gap_eV": 2.14, "least_direct_gap_at": "zone-boundary point k = (0.5, 0.5, 0)"}, "ground_state": {"method": "r²SCAN", "program": "dft", "energy_above_hull_meV_per_atom": 45, "band_gap_eV": 0.46, "magnetic_order": "ferromagnetic", "kind_of_order_is_decided_in_this_method": false}, "notes_on_the_results": {"notes": ["Both edges belong to the majority spin.", "The remaining notes are on the crystal's structure and ground state.", "The magnetic order is undecided, since the lowest states are too close to rank with confidence.", "The gap depends on the order: in r²SCAN and on the same k-points, another state, with opposed spins and no net moment, has a gap that is 0.06 eV wider.", "A distortion to a lower symmetry strains the crystal by up to 2.9% and shifts atoms by up to 0.07 Å, which is averaged out in the structure that is given."]}, "run_times": {"this_property": ["HSE06 single point (9 atoms, 4×4×4 k-mesh, spin-polarised): 22 s on 16 vCPUs (Intel Xeon)."]}}